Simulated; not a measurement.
{"formula": "Ca3Sc2Ge3O12", "space_group": "Ia-3d", "property": "electronic permittivity and Born charges", "method": {"name": "HSE06 perturbation theory, with the ions held, on the structure from r²SCAN", "program": "dft", "known_error": "In our tests of HSE06 on 19 crystals without moments, the electronic permittivity was typically 2% from the measured one, and at worst 35% too low."}, "notes": ["The indices and the reflectance, at normal incidence, hold well below the gap and above the vibrations, and the polarisability is by Clausius and Mossotti's relation.", "Tensors have x along a and y in the plane of a and b, and a Born tensor is that of the atom at its site's listed position, with a row for each direction of the field.", "The structure's stability wasn't tested in HSE06.", "The remaining notes are on the crystal's structure and ground state.", "The gap in r²SCAN is typically 20 to 30% too narrow, by our tests."], "structure": {"cell": {"a": 12.511}, "sites": [["Ca", "24c", 0.125, 0, 0.25], ["Sc", "16a", 0, 0, 0], ["Ge", "24d", 0.375, 0, 0.25], ["O", "96h", 0.0349, 0.0528, 0.6552]], "relaxed_in": "r²SCAN", "starting_structure": "a measured one from the Crystallography Open Database"}, "values": {"electronic_permittivity": 3.35, "refractive_index": 1.83, "principal_refractive_indices": [1.831, 1.831, 1.831], "birefringence": 0.0, "reflectance_below_the_gap": 0.086, "electronic_polarisability_Å3_per_formula_unit": 25.7, "electronic_permittivity_tensor": [[3.35, 0, 0], [0, 3.35, 0], [0, 0, 3.35]], "born_charges_e": [{"site": "Ca", "mean": 2.42, "tensor": [[2.59, 0, 0], [0, 2.33, 0.21], [0, 0.21, 2.33]]}, {"site": "Sc", "mean": 3.9, "tensor": [[3.9, -0.39, -0.11], [-0.11, 3.9, -0.39], [-0.39, -0.11, 3.9]]}, {"site": "Ge", "mean": 3.34, "tensor": [[3.56, 0, 0], [0, 3.24, -0.27], [0, 0.27, 3.24]]}, {"site": "O", "mean": -2.09, "tensor": [[-1.94, 0.03, -0.49], [0.13, -1.68, 0.05], [-0.53, 0.08, -2.65]]}]}, "ground_state": {"method": "r²SCAN", "program": "dft", "energy_above_hull_meV_per_atom": 0, "magnetic_order": "none"}, "run_times": {"this_property": ["HSE06 single point (80 atoms, 2×2×2 k-mesh): 71 s on 16 vCPUs (Intel Xeon).", "HSE06 DFPT permittivity and Born charges with their ground state (80 atoms, 2×2×2 k-mesh, further k-points of its own for the field's response): 2.8 min on 32 vCPUs (AMD EPYC).", "Together these used 1.8 vCPU-hours."]}}